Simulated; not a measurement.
{"formula": "ErCmS3", "space_group": "Cmcm", "property": "relaxed structure and formation energy", "method": {"name": "r²SCAN", "program": "our DFT code", "known_error": "On compounds of Pa to Cm in our tests, with or without rVV10, it missed over 50 measured formation enthalpies by 0.07 to 0.08 eV per atom and 147 volumes by 2.2% on average."}, "notes": ["DFT took every step of the relaxation. No distortion of lower symmetry was looked for, except any that an order of spins or orbitals brings, so the crystal may be unstable against one.", "The values with spin–orbit coupling rest on a further run, with no atom moved and the spins started along c. All the others leave it out.", "The hull is built from a list of measured and predicted phases of these elements, in the same method. Most of those were relaxed by a learned potential and then loosely by DFT, which in a few left the potential's cell as it was.", "The density takes Cm's mass number as 247.", "A label such as S1 counts that element's sites, in the structure's order.", "Our list of phases has no other structure of this formula, so none was compared.", "Nearly all the compounds of Cm from which the hull is built are copies of like elements' compounds, so a missing competing phase is likelier than usual.", "Er is calculated as trivalent, with its 4f electrons held in the core, so their moment and levels are left out. Its PAW file is pslibrary's, regenerated with an added f projector that was set by agreement with VASP.", "Holding 4f in the core leaves false steps in formation energy from one lanthanide to the next. The energy above the hull mostly cancels these steps. A frozen 4f shell overstates the lanthanides' contraction. In our r²SCAN tests against measured cells, insulators' volumes were typically 2% too large with Pr or Nd and 1 to 2% too small with Dy to Tm, against 0.5% too large with Y, La or Lu.", "Curium has no stable isotope, so this crystal is radioactive.", "Its gap is called direct or indirect in the zone of the magnetic cell, which is twice as large as the crystal's primitive cell and folds its bands.", "The formation energy isn't corrected for spin–orbit coupling.", "The gap in r²SCAN is typically 20 to 30% too narrow, by our tests.", "Its values with spin–orbit coupling are our DFT code's without it, plus the changes that VASP finds in r²SCAN, since our DFT code can't add it with our PAW files that hold 4f electrons in the core.", "r²SCAN can choose the wrong magnetic order, or give one to a crystal that really has none."], "values": {"formation_energy_eV_per_atom": -2.336, "energy_above_hull_meV_per_atom": 5, "band_gap_eV": 1.15, "gap_is_direct": false, "least_direct_gap_eV": 1.56, "density_g_per_cm3": 7.37, "volume_Å3_per_atom": 23.01, "magnetic_order_without_4f_moments": "antiferromagnetic", "kind_of_order_is_decided_in_this_method": true, "net_moment_without_4f_moments_μB_per_formula_unit": 0.0, "band_gap_with_spin_orbit_eV": 1.12, "dimensions_of_bonding": 3, "is_polar": false, "nearest_neighbours_Å": {"Er–S": 2.64, "Cm–S": 2.75}, "neighbours": {"Er": "6 S (2 at 2.64 and 4 at 2.71 Å) [ErS₆ octahedron, angles 85 to 95°]", "Cm": "8 S (2 at 2.75, 4 at 2.93 and 2 at 3.29 Å)", "S1": "2 Er at 2.64 Å and 2 Cm at 2.75 Å", "S2": "2 Er at 2.71 Å and 3 Cm (2 at 2.93 and 1 at 3.29 Å)"}, "shortest_distances_of_other_pairs_Å": {"Er–Er": 3.85, "Cm–Cm": 3.85, "Er–Cm": 3.96}, "lowest_mixture_of_other_formulas": [{"formula": "Er3CmS6", "space_group": "P2_1/m", "share_of_atoms": 0.667, "formation_energy_eV_per_atom": -2.38, "structure_is_by_analogy": true}, {"formula": "Cm2S3", "space_group": "Pnma", "share_of_atoms": 0.333, "formation_energy_eV_per_atom": -2.266, "structure_is_by_analogy": true}], "energy_above_that_mixture_meV_per_atom": 5}, "structure": {"cell": {"a": 3.848, "b": 12.576, "c": 9.51}, "sites": [["Er", "4a", 0, 0, 0], ["Cm", "4c", 0, 0.2517, 0.25], ["S", "4c", 0, 0.9085, 0.25], ["S", "8f", 0, 0.3568, 0.5666]], "relaxed_in": "r²SCAN", "before_relaxation": {"source": "a guess, made by putting other elements into another crystal's structure, with its cell estimated from like compounds, by learned potentials and a fit to DFT's volumes", "space_group": "Cmcm", "cell": {"a": 3.865, "b": 12.571, "c": 9.495}, "sites": [["Er", "4a", 0, 0, 0], ["Cm", "4c", 0, 0.2527, 0.25], ["S", "4c", 0, 0.9106, 0.25], ["S", "8f", 0, 0.3576, 0.5652]]}}, "notes_on_the_results": {"notes": ["Through its 6 S, Er shares edges with 2 Er and 6 Cm, and corners with 2 Er (Er–S–Er 128°) and 4 Cm. Through its 8 S, Cm shares faces with 2 Cm, edges with 6 Er and 4 Cm, and corners with 4 Er.", "The formation energy is relative to hcp Er (taken without spin, though weak 5d moments would lower that metal by about 20 meV per atom in r²SCAN with 4f frozen), antiferromagnetic distorted double hcp Cm and orthorhombic S₈.", "The relaxed crystal is itself among the listed phases, one built by analogy with a form of NdLuS₃.", "In VASP's r²SCAN, the gap with spin–orbit coupling is 1.13 eV, against 1.16 eV without it."]}, "run_times": {"relaxation_and_ground_state": ["Our DFT code, r²SCAN single point, 12 runs (spin-polarised): from 21 s (10 atoms, 48 k-points, light settings) to 85 s (10 atoms, 192 k-points) on 4 vCPUs (Intel Xeon), summing to 9.6 min.", "Our DFT code, r²SCAN single point, 3 runs (spin-polarised): from 38 s (20 atoms, 96 k-points) to 69 s (40 atoms, 24 k-points, light settings) on 16 vCPUs (Intel Xeon), summing to 2.5 min.", "Our DFT code, r²SCAN relaxation (10 atoms, 48 k-points, spin-polarised, 6 steps): 16 s on 16 vCPUs (AMD EPYC).", "Our DFT code, r²SCAN single point with band energies, 3 runs (20 atoms, 96 k-points, spin-polarised): from 46 s (bands at 10 k-points) to 93 s (bands at 78 k-points) on 16 vCPUs (Intel Xeon), summing to 3.5 min."]}}